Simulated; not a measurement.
{"material": "amorphous SiO₂/largely crystalline HfO₂ with an oxide layer of 75% V and 25% Ca", "family": "dipole layers between amorphous silica and largely crystalline hafnia", "design": {"dopant": "Ca", "codopant": "V", "share": 75}, "added_cations_1e14_per_cm2": {"Ca": 1.81, "V": 5.44}, "method": "Learned potentials made this structure. NEP89 quenched the two films, and PET-MAD relaxed them, and then, with every mass set to 25 u, melted the middle of the stack at 5000 K, held it at 3200 K for 4.5 ps, cooled it to 1400 K in 9 ps and then to 100 K, and relaxed it. r²SCAN at 500 eV (PAW, Γ point, dipole correction) then relaxed it for up to 12 steps, towards 0.12 eV/Å. Atoms tagged 0 stayed where the potentials put them, and those tagged 2 moved as one body. The undoped stacks' and crystalline oxides' values were calculated beforehand in the DFT code, with the same PAW files. A threshold shift is the vacuum step of a blank, which is the same stack with a layer of HfO₂, less this stack's.", "check_against_measurements": "This method missed its check: for six elements, differences between mean shifts were 0.32 V off, where 0.25 was allowed and predicting no change gives 0.44. That supports a large change's direction, and not its size. The other quantities are unchecked. No measured shift was compared for Ca. No measured shift was compared for V.", "limits": "There is no silicon channel, gate metal or fixed charge, and the layer was put at the interface by hand. The potentials have no explicit long-range electrostatics. PET-MAD's energies favour large dipoles more than r²SCAN's do, so it probably exaggerates differences between layers. The slab's free faces can set its gap. The melt's height is fixed by an assumed volume for each oxide, which the added thickness mostly repeats.", "note": "This is one small glass. Its step scatters from glass to glass by 0.6 to 1.2 V, depending on the layer, so only the mean of many is a prediction. A state's shares are as the DFT code divides it among the atoms, and another division would give other shares.", "zero_of_the_shifts": "The blank only adds HfO₂ to HfO₂, which should shift nothing, yet its vacuum step lies 0.26 ± 0.05 V from that of the stack with no layer, for an unknown cause. So the zero of these shifts is unsure by about that much, and those from the blank were mostly more negative than the measured ones.", "threshold_shift_of_all_cells_V": {"mean": -0.392, "standard_error": 0.072, "cells": 125, "mean_from_the_stack_with_no_layer": -0.116}, "r2SCAN": {"vacuum_step_hafnia_less_silica_eV": -1.396, "slab_gap_eV": 2.231, "highest_filled_state_shares": {"O": 0.94, "Si": 0.0, "Hf": 0.04, "V": 0.01, "Ca": 0.01}, "lowest_empty_state_shares": {"O": 0.25, "Si": 0.0, "Hf": 0.02, "V": 0.73, "Ca": 0.0}, "threshold_shift_V": -0.465, "largest_force_left_eV_per_angstrom": 0.937, "dopants": {"Ca": {"effective_coordination_number": 5.81, "oxygen_bond_angstrom": 2.425, "share_of_its_oxygens_on_Si": 0.08, "share_of_its_oxygens_on_Hf": 0.67}, "V": {"effective_coordination_number": 3.99, "oxygen_bond_angstrom": 1.737, "share_of_its_oxygens_on_Si": 0.0, "share_of_its_oxygens_on_Hf": 0.78}}, "Si_O_Si_bridges": 48, "oxygens_on_one_Si": 0, "O_O_bonds": 0}, "structure_from_the_learned_potentials": {"cell_angstrom": [10.5, 10.5, 30.0], "elements": "O O O O Si O Si O O O O O Si O O Si Si Si O Si Si O O O Si O Si O O Si O O O Si O O O O O Si Si O O Si O O O O O Si Si O O O O O O Si Si O Si O O O Si Si O O Si O O Si O Hf Hf O O O O O O O O O O O O Hf O O Hf Hf O O O Hf Hf O O Hf O Hf Hf O Hf Hf Hf Hf O O Hf O Hf O O O O O O O O O O Hf O O O O Hf Hf Hf Hf O O O O Hf O Hf O O Hf O O O O O V O O V O O O O V O O O O V O O Ca Ca O V O V", "tags": "0100111100100001010001101111000100100000111011001000101111110001101011012121122222111221122212221112111211211122221211112111212221121222222121111111111111111111111111111", "positions_angstrom": [[7.958, 3.794, 7.813], [6.116, 8.486, 10.206], [5.118, 6.359, 5.513], [9.864, 5.05, 6.262], [2.899, 9.672, 9.761], [0.916, 2.854, 10.023], [3.446, 4.291, 11.107], [6.236, 10.099, 12.22], [9.252, 0.925, 7.965], [0.346, 1.408, 5.832], [4.936, 4.25, 11.731], [6.62, 9.999, 7.827], [1.799, 3.466, 8.776], [5.679, 4.941, 7.602], [5.818, 0.955, 5.654], [0.157, 7.752, 12.208], [1.825, 1.175, 6.509], [5.961, 8.522, 11.833], [1.164, 7.209, 6.72], [4.845, 2.131, 6.205], [5.746, 4.946, 5.969], [6.539, 3.662, 9.864], [6.681, 2.272, 12.03], [1.703, 10.051, 6.515], [1.717, 1.917, 11.111], [4.605, 7.863, 12.415], [8.074, 6.388, 11.94], [7.474, 4.877, 12.104], [5.318, 7.782, 7.843], [0.31, 5.913, 7.294], [3.46, 8.271, 6.168], [2.7, 3.009, 11.835], [8.858, 8.914, 8.994], [5.643, 9.071, 8.776], [2.872, 8.578, 10.922], [2.117, 8.838, 8.593], [7.311, 4.863, 5.504], [4.976, 3.59, 5.453], [1.847, 2.175, 7.797], [2.095, 8.552, 6.995], [9.378, 7.488, 9.549], [10.305, 9.294, 12.76], [7.608, 0.578, 10.142], [9.296, 1.217, 6.335], [9.518, 6.674, 12.687], [3.21, 3.943, 9.504], [4.357, 10.012, 9.094], [9.771, 6.56, 8.32], [8.269, 6.628, 10.349], [6.4, 3.652, 8.286], [5.002, 7.804, 6.243], [8.697, 2.614, 5.759], [0.096, 7.769, 10.589], [8.28, 0.032, 5.786], [10.1, 0.129, 10.36], [8.659, 0.694, 12.563], [3.02, 5.848, 11.351], [8.888, 0.022, 9.266], [7.241, 0.788, 11.731], [1.623, 7.474, 12.767], [6.719, 10.214, 6.19], [3.318, 1.574, 5.931], [5.481, 2.404, 7.715], [0.76, 1.298, 12.295], [10.094, 0.227, 11.963], [8.514, 4.124, 6.317], [2.398, 0.625, 10.346], [6.064, 8.851, 5.565], [6.441, 3.776, 11.459], [7.117, 7.578, 12.473], [1.253, 4.799, 8.026], [3.088, 7.356, 12.006], [6.229, 2.443, 22.723], [5.768, 9.524, 19.874], [7.694, 2.441, 24.116], [7.053, 3.999, 16.282], [7.62, 4.828, 20.365], [0.976, 5.944, 22.727], [0.977, 9.448, 22.723], [0.979, 2.447, 22.733], [8.952, 9.457, 22.526], [3.74, 7.697, 24.482], [5.184, 0.767, 20.944], [10.478, 0.516, 20.915], [0.32, 4.382, 20.954], [6.546, 4.189, 24.545], [3.703, 9.458, 22.527], [8.224, 8.07, 17.476], [2.284, 8.358, 16.02], [3.739, 4.195, 24.493], [5.116, 7.692, 23.017], [7.699, 5.94, 24.115], [4.764, 4.395, 16.962], [1.302, 7.696, 24.535], [8.955, 2.444, 22.534], [5.11, 0.694, 23.015], [5.694, 2.512, 17.388], [1.889, 3.349, 16.386], [0.714, 1.888, 18.265], [10.36, 0.697, 23.018], [2.438, 3.598, 19.948], [2.933, 4.397, 17.947], [2.01, 9.43, 20.464], [6.552, 7.692, 24.541], [2.24, 5.678, 20.708], [7.596, 2.269, 20.618], [7.699, 9.445, 24.112], [4.097, 2.326, 20.247], [6.437, 8.861, 18.044], [2.445, 1.044, 20.408], [2.449, 5.944, 24.112], [6.226, 9.443, 22.727], [2.447, 2.445, 24.121], [8.986, 4.196, 24.489], [1.236, 5.677, 18.919], [1.295, 0.694, 24.544], [6.581, 6.117, 18.352], [3.875, 5.678, 19.326], [2.268, 7.552, 20.978], [9.456, 6.744, 18.483], [8.986, 0.693, 24.49], [4.836, 6.905, 16.473], [3.768, 2.463, 18.181], [5.777, 5.823, 20.245], [6.543, 0.694, 24.541], [4.938, 4.143, 21.023], [3.737, 0.697, 24.489], [1.298, 4.198, 24.547], [10.364, 7.696, 23.014], [0.765, 2.263, 20.259], [0.846, 7.346, 17.612], [10.363, 4.193, 23.021], [6.088, 2.732, 19.378], [8.953, 5.946, 22.53], [8.991, 7.698, 24.483], [3.706, 5.941, 22.529], [2.448, 9.448, 24.111], [3.704, 2.449, 22.535], [5.111, 4.19, 23.02], [9.433, 4.245, 17.64], [6.227, 5.94, 22.73], [9.411, 5.014, 19.573], [9.993, 8.086, 16.355], [1.385, 0.62, 15.978], [9.721, 2.268, 15.726], [5.437, 0.507, 18.053], [10.283, 8.234, 20.841], [8.529, 3.166, 16.729], [4.876, 9.491, 15.828], [7.798, 9.6, 16.05], [0.83, 2.073, 16.584], [6.12, 1.32, 15.815], [9.278, 2.841, 19.827], [5.33, 7.65, 20.881], [7.669, 0.335, 20.437], [6.15, 5.788, 16.754], [7.39, 6.628, 16.011], [1.444, 8.934, 18.59], [9.226, 9.502, 18.67], [7.67, 8.267, 20.273], [6.159, 10.204, 16.531], [2.215, 5.934, 16.65], [3.808, 9.413, 19.513], [3.152, 10.095, 17.385], [9.876, 9.944, 15.191], [7.89, 2.041, 17.722], [8.977, 9.306, 20.347], [3.383, 6.506, 14.144], [3.249, 6.996, 15.678]]}, "structure_after_r2SCAN": {"cell_angstrom": [10.5, 10.5, 30.0], "elements": "O O O O Si O Si O O O O O Si O O Si Si Si O Si Si O O O Si O Si O O Si O O O Si O O O O O Si Si O O Si O O O O O Si Si O O O O O O Si Si O Si O O O Si Si O O Si O O Si O Hf Hf O O O O O O O O O O O O Hf O O Hf Hf O O O Hf Hf O O Hf O Hf Hf O Hf Hf Hf Hf O O Hf O Hf O O O O O O O O O O Hf O O O O Hf Hf Hf Hf O O O O Hf O Hf O O Hf O O O O O V O O V O O O O V O O O O V O O Ca Ca O V O V", "tags": "0100111100100001010001101111000100100000111011001000101111110001101011012121122222111221122212221112111211211122221211112111212221121222222121111111111111111111111111111", "positions_angstrom": [[7.958, 3.794, 7.813], [6.183, 8.499, 10.179], [5.118, 6.359, 5.513], [9.864, 5.05, 6.262], [2.902, 9.65, 9.781], [0.921, 2.858, 10.024], [3.463, 4.296, 11.06], [6.275, 10.123, 12.184], [9.252, 0.925, 7.965], [0.346, 1.408, 5.832], [4.948, 4.277, 11.703], [6.62, 9.999, 7.827], [1.799, 3.466, 8.776], [5.679, 4.941, 7.602], [5.818, 0.955, 5.654], [0.217, 7.707, 12.152], [1.825, 1.175, 6.509], [6.016, 8.552, 11.8], [1.164, 7.209, 6.72], [4.845, 2.131, 6.205], [5.746, 4.946, 5.969], [6.552, 3.663, 9.862], [6.691, 2.286, 12.028], [1.703, 10.051, 6.515], [1.744, 1.913, 11.096], [4.639, 7.936, 12.332], [8.098, 6.39, 11.945], [7.483, 4.885, 12.104], [5.318, 7.782, 7.843], [0.31, 5.913, 7.294], [3.46, 8.271, 6.168], [2.735, 3.008, 11.802], [8.858, 8.914, 8.994], [5.643, 9.071, 8.776], [2.825, 8.561, 10.946], [2.117, 8.838, 8.593], [7.311, 4.863, 5.504], [4.976, 3.59, 5.453], [1.847, 2.175, 7.797], [2.095, 8.552, 6.995], [9.384, 7.489, 9.543], [10.38, 9.251, 12.712], [7.635, 0.616, 10.121], [9.296, 1.217, 6.335], [9.555, 6.67, 12.661], [3.231, 3.908, 9.466], [4.357, 10.012, 9.094], [9.771, 6.56, 8.32], [8.285, 6.634, 10.356], [6.4, 3.652, 8.286], [5.002, 7.804, 6.243], [8.697, 2.614, 5.759], [0.143, 7.731, 10.544], [8.28, 0.032, 5.786], [10.124, 0.104, 10.371], [8.691, 0.702, 12.525], [3.009, 5.852, 11.211], [8.912, 0.025, 9.275], [7.277, 0.811, 11.712], [1.651, 7.406, 12.805], [6.719, 10.214, 6.19], [3.318, 1.574, 5.931], [5.481, 2.404, 7.715], [0.805, 1.287, 12.283], [10.131, 0.218, 11.983], [8.514, 4.124, 6.317], [2.415, 0.625, 10.332], [6.064, 8.851, 5.565], [6.452, 3.787, 11.453], [7.147, 7.591, 12.467], [1.253, 4.799, 8.026], [3.135, 7.296, 12.02], [6.88, 1.278, 22.149], [6.296, 8.329, 19.342], [8.344, 1.275, 23.541], [7.702, 2.682, 15.491], [8.302, 3.564, 19.765], [1.626, 4.778, 22.152], [1.627, 8.282, 22.148], [1.629, 1.281, 22.158], [9.602, 8.291, 21.951], [4.391, 6.532, 23.908], [5.847, -0.394, 20.374], [11.258, -0.64, 20.355], [0.988, 3.206, 20.36], [7.197, 3.023, 23.971], [4.354, 8.292, 21.952], [8.806, 6.73, 17.056], [2.758, 7.537, 15.817], [4.389, 3.03, 23.918], [5.767, 6.526, 22.442], [8.349, 4.775, 23.54], [5.556, 3.192, 16.492], [1.952, 6.531, 23.96], [9.605, 1.279, 21.959], [5.761, -0.472, 22.441], [6.351, 1.242, 16.764], [2.53, 2.539, 15.787], [1.456, 0.835, 17.622], [11.011, -0.469, 22.443], [3.158, 2.463, 19.358], [3.686, 3.357, 17.349], [2.545, 8.313, 20.016], [7.202, 6.526, 23.967], [2.903, 4.529, 20.128], [8.269, 1.134, 20.048], [8.349, 8.28, 23.537], [4.801, 1.186, 19.627], [6.981, 7.575, 17.547], [3.149, -0.111, 19.697], [3.099, 4.778, 23.537], [6.876, 8.277, 22.152], [3.098, 1.279, 23.546], [9.636, 3.03, 23.915], [1.959, 4.51, 18.287], [1.945, -0.472, 23.97], [7.225, 4.973, 17.715], [4.582, 4.56, 18.806], [2.864, 6.395, 20.392], [10.147, 5.564, 18.065], [9.636, -0.473, 23.916], [5.734, 5.52, 15.415], [4.423, 1.274, 17.55], [6.477, 4.666, 19.623], [7.194, -0.472, 23.966], [5.677, 2.96, 20.428], [4.387, -0.469, 23.914], [1.948, 3.032, 23.972], [11.014, 6.531, 22.439], [1.477, 1.118, 19.649], [1.567, 6.312, 17.151], [11.013, 3.028, 22.446], [6.775, 1.501, 18.738], [9.604, 4.781, 21.955], [9.641, 6.532, 23.908], [4.356, 4.776, 21.955], [3.098, 8.283, 23.536], [4.354, 1.283, 21.96], [5.761, 3.024, 22.446], [9.992, 3.065, 17.024], [6.878, 4.774, 22.156], [10.08, 3.776, 18.969], [10.604, 6.94, 15.969], [2.269, -0.231, 15.354], [10.447, 1.082, 15.131], [6.081, -0.751, 17.569], [10.923, 7.134, 20.276], [9.177, 1.959, 16.057], [5.209, 7.965, 15.531], [8.252, 8.296, 15.579], [1.591, 1.149, 15.947], [6.475, -0.146, 15.277], [9.969, 1.592, 19.21], [5.985, 6.458, 20.328], [8.401, -0.807, 19.942], [6.905, 4.532, 16.046], [8.319, 5.287, 15.521], [1.943, 7.947, 18.167], [9.754, 8.365, 18.084], [8.325, 7.017, 19.684], [6.634, 8.782, 16.056], [3.281, 5.168, 16.233], [4.396, 8.204, 19.004], [3.658, 9.308, 17.123], [10.456, 8.996, 15.21], [8.525, 0.767, 16.986], [9.556, 8.142, 19.773], [3.64, 6.256, 13.694], [4.021, 6.49, 15.242]]}, "run_times": ["melt and quench of 2 cells with the learned potential PET-MAD, 64 runs (169 atoms): 3,159 to 12,857 s each on 4 vCPUs (AMD EPYC, Intel Xeon).", "r²SCAN relaxation, 128 runs (169 atoms): 112 to 1,063 s each on 16 vCPUs (AMD EPYC, Intel Xeon).", "HSE06 single point, 4 runs (169 atoms): 953 to 1,256 s each on 16 vCPUs (AMD EPYC, Intel Xeon)."]}